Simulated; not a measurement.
{"material": "amorphous SiO₂/largely crystalline HfO₂ with an oxide layer of 75% Rb and 25% Nb", "family": "dipole layers between amorphous silica and largely crystalline hafnia", "design": {"dopant": "Nb", "codopant": "Rb", "share": 75}, "added_cations_1e14_per_cm2": {"Nb": 1.81, "Rb": 5.44}, "method": "Learned potentials made this structure. NEP89 quenched the two films, and PET-MAD relaxed them, and then, with every mass set to 25 u, melted the middle of the stack at 5000 K, held it at 3200 K for 4.5 ps, cooled it to 1400 K in 9 ps and then to 100 K, and relaxed it. r²SCAN at 500 eV (PAW, Γ point, dipole correction) then relaxed it for up to 12 steps, towards 0.12 eV/Å. Atoms tagged 0 stayed where the potentials put them, and those tagged 2 moved as one body. The undoped stacks' and crystalline oxides' values were calculated beforehand in the DFT code, with the same PAW files. A threshold shift is the vacuum step of a blank, which is the same stack with a layer of HfO₂, less this stack's.", "check_against_measurements": "This method missed its check: for six elements, differences between mean shifts were 0.32 V off, where 0.25 was allowed and predicting no change gives 0.44. That supports a large change's direction, and not its size. The other quantities are unchecked. No measured shift was compared for Nb. No measured shift was compared for Rb.", "limits": "There is no silicon channel, gate metal or fixed charge, and the layer was put at the interface by hand. The potentials have no explicit long-range electrostatics. PET-MAD's energies favour large dipoles more than r²SCAN's do, so it probably exaggerates differences between layers. The slab's free faces can set its gap. The melt's height is fixed by an assumed volume for each oxide, which the added thickness mostly repeats.", "note": "This is one small glass. Its step scatters from glass to glass by 0.6 to 1.2 V, depending on the layer, so only the mean of many is a prediction. A state's shares are as the DFT code divides it among the atoms, and another division would give other shares.", "zero_of_the_shifts": "The blank only adds HfO₂ to HfO₂, which should shift nothing, yet its vacuum step lies 0.26 ± 0.05 V from that of the stack with no layer, for an unknown cause. So the zero of these shifts is unsure by about that much, and those from the blank were mostly more negative than the measured ones.", "threshold_shift_of_all_cells_V": {"mean": -1.664, "standard_error": 0.115, "cells": 126, "mean_from_the_stack_with_no_layer": -1.396}, "r2SCAN": {"vacuum_step_hafnia_less_silica_eV": 2.1, "slab_gap_eV": 2.31, "highest_filled_state_shares": {"Si": 0.0, "O": 0.95, "Hf": 0.05, "Nb": 0.0, "Rb": 0.0}, "lowest_empty_state_shares": {"Si": 0.25, "O": 0.69, "Hf": 0.0, "Nb": 0.0, "Rb": 0.05}, "threshold_shift_V": -3.473, "largest_force_left_eV_per_angstrom": 0.158, "dopants": {"Nb": {"effective_coordination_number": 4.29, "oxygen_bond_angstrom": 1.906, "share_of_its_oxygens_on_Si": 0.22, "share_of_its_oxygens_on_Hf": 0.56}, "Rb": {"effective_coordination_number": 6.59, "oxygen_bond_angstrom": 3.022, "share_of_its_oxygens_on_Si": 0.56, "share_of_its_oxygens_on_Hf": 0.39}}, "Si_O_Si_bridges": 46, "oxygens_on_one_Si": 4, "O_O_bonds": 0}, "structure_from_the_learned_potentials": {"cell_angstrom": [10.5, 10.5, 29.0], "elements": "Si Si Si O Si O Si O O O O Si Si Si Si O O Si O Si Si O O Si O Si O O Si O O Si O Si O Si Si O Si Si Si O O O O O O O O Si O O O O Si O O O O O O O O O O O O O O O O O O Hf Hf O O O O O O O O O Hf O O O O O O O O Hf O O O Hf O Hf O O Hf O Hf Hf Hf O O O Hf O O Hf Hf O O Hf O O Hf Hf O O O Hf Hf O O Hf Hf O Hf O O O O Hf Hf O O Hf O O Nb O O O O Nb Rb Rb Rb O Rb O Rb O Rb O", "tags": "1011110001110111010111011010011010000100011100000101010010010000010101112111121121112221222121112212112211222222221122221121211112112121121212211111111111111111", "positions_angstrom": [[2.825, 7.216, 11.161], [4.583, 10.281, 5.953], [5.414, 6.139, 10.873], [0.621, 0.426, 10.672], [10.005, 8.48, 11.991], [8.762, 3.69, 9.734], [7.96, 3.932, 8.339], [3.571, 0.845, 5.195], [2.392, 4.998, 7.457], [3.94, 2.179, 13.974], [5.809, 6.901, 9.476], [8.318, 6.061, 11.573], [2.43, 1.911, 5.712], [3.372, 2.133, 12.515], [5.219, 3.037, 10.288], [2.956, 0.609, 9.633], [4.439, 0.126, 7.556], [2.472, 4.78, 13.085], [9.932, 1.533, 7.212], [8.259, 3.21, 11.199], [9.547, 0.56, 11.014], [4.392, 7.136, 11.618], [4.771, 2.489, 8.734], [2.154, 10.41, 10.934], [4.938, 4.629, 10.46], [3.667, 1.329, 8.358], [2.933, 6.545, 9.656], [2.744, 3.464, 5.284], [8.448, 7.494, 6.51], [9.074, 7.177, 12.442], [2.637, 0.677, 12.268], [3.612, 7.319, 6.24], [2.061, 6.135, 12.117], [7.721, 10.218, 5.772], [0.664, 5.128, 5.591], [2.115, 6.365, 8.289], [6.062, 6.389, 7.979], [9.142, 1.966, 11.755], [2.249, 4.91, 5.832], [8.604, 1.15, 8.065], [9.87, 1.815, 5.608], [2.448, 3.431, 12.078], [10.364, 8.18, 10.358], [8.666, 6.311, 9.974], [9.361, 3.34, 5.27], [0.924, 1.578, 5.143], [7.606, 2.42, 7.88], [9.434, 7.773, 7.788], [8.337, 8.736, 5.47], [9.866, 7.151, 9.232], [4.711, 6.505, 7.118], [4.472, 2.08, 11.306], [7.852, 10.403, 7.384], [8.926, 9.774, 11.757], [9.651, 4.77, 6.014], [9.295, 4.494, 7.586], [0.593, 6.18, 8.814], [6.132, 10.405, 5.426], [3.072, 6.178, 5.184], [8.595, 4.531, 12.074], [4.128, 8.732, 5.654], [7.008, 7.414, 7.204], [8.808, 6.131, 5.68], [6.715, 4.896, 7.968], [2.352, 7.602, 7.25], [0.7, 8.866, 12.881], [8.712, 0.802, 5.028], [2.557, 8.823, 10.913], [2.51, 1.845, 7.339], [8.806, 0.705, 9.574], [6.728, 6.202, 11.781], [1.258, 4.441, 14.118], [8.565, 1.726, 23.898], [3.035, 6.98, 19.82], [8.251, 0.004, 19.788], [4.44, 8.728, 20.314], [1.906, 8.745, 20.16], [8.535, 3.476, 21.944], [9.604, 7.064, 18.337], [1.574, 3.543, 18.205], [0.88, 8.712, 23.972], [1.599, 7.069, 18.289], [7.123, 1.705, 19.99], [4.354, 7.07, 18.29], [4.689, 5.214, 22.428], [8.568, 8.718, 23.908], [8.532, 10.465, 21.952], [9.609, 10.458, 18.271], [5.809, 3.467, 22.132], [3.319, 1.718, 23.91], [8.538, 6.976, 21.942], [1.878, 1.734, 19.952], [0.565, 6.97, 22.143], [2.984, 3.498, 19.824], [0.53, 2.005, 16.331], [9.64, 5.26, 20.282], [3.32, 8.709, 23.898], [7.279, 6.967, 23.524], [7.149, 8.738, 20.122], [9.945, 5.222, 22.429], [6.864, 3.455, 18.227], [6.834, 10.43, 18.202], [7.273, 3.472, 23.524], [3.286, 6.948, 21.95], [8.223, 6.967, 19.8], [3.024, 10.488, 19.794], [9.945, 8.717, 22.441], [3.279, 10.471, 21.953], [3.28, 3.458, 21.944], [3.318, 5.205, 23.904], [9.945, 1.72, 22.436], [0.878, 1.72, 23.966], [0.875, 5.22, 23.962], [7.276, 10.469, 23.532], [5.697, 8.734, 18.712], [7.132, 5.234, 19.964], [0.557, 3.47, 22.146], [2.03, 10.465, 23.542], [6.129, 8.715, 23.956], [0.558, 10.467, 22.158], [8.219, 3.46, 19.795], [5.644, 5.203, 18.473], [6.124, 5.218, 23.954], [0.335, 5.221, 16.56], [8.565, 5.226, 23.895], [0.378, 5.308, 18.628], [5.618, 1.748, 18.479], [6.594, 3.515, 14.304], [6.841, 7.048, 18.206], [2.028, 6.961, 23.535], [0.43, 8.744, 18.759], [9.678, 8.76, 20.324], [4.688, 1.719, 22.434], [4.336, 10.374, 18.259], [6.126, 1.724, 23.957], [9.674, 1.671, 20.262], [4.408, 1.655, 20.246], [4.696, 8.713, 22.432], [0.392, 1.713, 18.525], [5.804, 10.468, 22.148], [9.596, 3.444, 18.359], [2.029, 3.466, 23.533], [5.811, 6.964, 22.133], [4.416, 5.281, 20.252], [1.272, 3.71, 15.982], [6.754, 2.77, 10.766], [1.593, 10.398, 18.23], [3.05, 3.758, 16.057], [5.475, 5.022, 16.392], [5.07, 3.539, 15.222], [8.134, 5.754, 15.664], [1.063, 3.364, 9.589], [8.147, 1.592, 15.931], [3.902, 4.943, 13.768], [3.123, 6.724, 15.861], [4.363, 3.486, 18.442], [2.917, 0.353, 15.754], [1.884, 5.249, 20.044], [6.072, 9.73, 10.319], [5.383, 2.049, 16.394]]}, "structure_after_r2SCAN": {"cell_angstrom": [10.5, 10.5, 29.0], "elements": "Si Si Si O Si O Si O O O O Si Si Si Si O O Si O Si Si O O Si O Si O O Si O O Si O Si O Si Si O Si Si Si O O O O O O O O Si O O O O Si O O O O O O O O O O O O O O O O O O Hf Hf O O O O O O O O O Hf O O O O O O O O Hf O O O Hf O Hf O O Hf O Hf Hf Hf O O O Hf O O Hf Hf O O Hf O O Hf Hf O O O Hf Hf O O Hf Hf O Hf O O O O Hf Hf O O Hf O O Nb O O O O Nb Rb Rb Rb O Rb O Rb O Rb O", "tags": "1011110001110111010111011010011010000100011100000101010010010000010101112111121121112221222121112212112211222222221122221121211112112121121212211111111111111111", "positions_angstrom": [[2.764, 7.279, 11.09], [4.583, 10.281, 5.953], [5.398, 6.25, 10.853], [0.581, 0.496, 10.714], [10.007, 8.501, 12.005], [8.665, 3.691, 9.766], [7.96, 3.932, 8.339], [3.571, 0.845, 5.195], [2.392, 4.998, 7.457], [3.91, 2.353, 13.859], [5.81, 6.959, 9.45], [8.275, 6.111, 11.598], [2.43, 1.911, 5.712], [3.143, 2.334, 12.506], [5.149, 3.123, 10.265], [2.893, 0.656, 9.611], [4.439, 0.126, 7.556], [1.982, 4.988, 13.017], [9.932, 1.533, 7.212], [8.145, 3.229, 11.23], [9.501, 0.596, 11.041], [4.303, 7.152, 11.629], [4.771, 2.489, 8.734], [2.114, 10.48, 10.92], [4.994, 4.729, 10.393], [3.667, 1.329, 8.358], [2.986, 6.619, 9.594], [2.744, 3.464, 5.284], [8.448, 7.494, 6.51], [9.072, 7.211, 12.443], [2.608, 0.76, 12.249], [3.612, 7.319, 6.24], [1.8, 6.234, 11.861], [7.721, 10.218, 5.772], [0.664, 5.128, 5.591], [2.115, 6.365, 8.289], [6.062, 6.389, 7.979], [9.035, 1.987, 11.778], [2.249, 4.91, 5.832], [8.604, 1.15, 8.065], [9.87, 1.815, 5.608], [2.029, 3.502, 12.189], [10.327, 8.238, 10.351], [8.68, 6.305, 9.996], [9.361, 3.34, 5.27], [0.924, 1.578, 5.143], [7.606, 2.42, 7.88], [9.434, 7.773, 7.788], [8.337, 8.736, 5.47], [9.853, 7.17, 9.25], [4.711, 6.505, 7.118], [4.14, 2.378, 11.207], [7.852, 10.403, 7.384], [8.947, 9.817, 11.837], [9.651, 4.77, 6.014], [9.295, 4.494, 7.586], [0.6, 6.207, 8.838], [6.132, 10.405, 5.426], [3.072, 6.178, 5.184], [8.454, 4.561, 12.083], [4.128, 8.732, 5.654], [7.008, 7.414, 7.204], [8.808, 6.131, 5.68], [6.715, 4.896, 7.968], [2.352, 7.602, 7.25], [0.725, 8.858, 12.883], [8.712, 0.802, 5.028], [2.538, 8.9, 10.896], [2.51, 1.845, 7.339], [8.841, 0.743, 9.572], [6.695, 6.359, 11.786], [0.67, 4.953, 13.93], [7.693, 2.579, 23.752], [2.196, 7.824, 19.66], [7.415, 0.827, 19.662], [3.567, 9.555, 20.157], [1.041, 9.578, 20.019], [7.663, 4.33, 21.797], [8.796, 7.861, 18.15], [0.841, 4.298, 17.97], [0.008, 9.565, 23.825], [0.791, 7.938, 18.1], [6.308, 2.554, 19.867], [3.532, 7.899, 18.127], [3.817, 6.067, 22.281], [7.696, 9.571, 23.761], [7.66, 11.318, 21.805], [8.789, 11.302, 18.138], [4.937, 4.32, 21.985], [2.447, 2.572, 23.764], [7.666, 7.829, 21.796], [1.026, 2.58, 19.832], [-0.307, 7.824, 21.996], [2.179, 4.317, 19.682], [-0.346, 2.736, 16.172], [8.81, 6.107, 20.098], [2.449, 9.562, 23.752], [6.407, 7.82, 23.378], [6.292, 9.559, 20.001], [9.073, 6.075, 22.283], [6.082, 4.333, 18.112], [6.036, 11.238, 18.083], [6.402, 4.325, 23.378], [2.414, 7.801, 21.804], [7.409, 7.803, 19.656], [2.181, 11.325, 19.677], [9.073, 9.57, 22.294], [2.408, 11.324, 21.807], [2.408, 4.312, 21.798], [2.447, 6.058, 23.758], [9.074, 2.573, 22.29], [0.006, 2.573, 23.82], [0.004, 6.073, 23.816], [6.404, 11.322, 23.386], [4.872, 9.561, 18.601], [6.286, 6.094, 19.859], [-0.315, 4.323, 21.999], [1.158, 11.318, 23.395], [5.258, 9.568, 23.809], [-0.314, 11.32, 22.012], [7.427, 4.332, 19.655], [4.819, 6.05, 18.383], [5.252, 6.071, 23.807], [-0.224, 5.983, 16.324], [7.694, 6.079, 23.748], [-0.424, 6.148, 18.413], [4.829, 2.578, 18.419], [6.096, 4.226, 14.401], [6.032, 7.878, 18.054], [1.156, 7.815, 23.388], [-0.393, 9.579, 18.613], [8.812, 9.583, 20.148], [3.816, 2.572, 22.287], [3.538, 11.231, 18.175], [5.254, 2.578, 23.81], [8.828, 2.534, 20.099], [3.546, 2.516, 20.118], [3.825, 9.566, 22.285], [-0.44, 2.523, 18.423], [4.932, 11.322, 22.001], [8.83, 4.321, 18.19], [1.157, 4.319, 23.386], [4.939, 7.817, 21.987], [3.559, 6.126, 20.095], [0.596, 4.313, 15.908], [6.626, 2.746, 10.87], [0.778, 11.242, 18.097], [2.35, 3.908, 15.732], [4.634, 5.78, 16.262], [4.493, 4.216, 15.202], [7.449, 6.339, 15.832], [0.995, 3.363, 9.597], [7.421, 2.213, 15.911], [3.41, 5.217, 13.67], [2.172, 7.46, 15.624], [3.568, 4.312, 18.301], [2.266, 1.119, 15.79], [1.045, 6.064, 19.812], [5.374, 10.262, 12.692], [4.749, 2.741, 16.363]]}, "run_times": ["melt and quench of 2 cells with the learned potential PET-MAD, 64 runs (160 atoms): 2,134 to 6,205 s each on 4 vCPUs (AMD EPYC, Intel Xeon).", "r²SCAN relaxation, 126 runs (160 atoms): 122 to 906 s each on 16 vCPUs (AMD EPYC, Intel Xeon).", "HSE06 single point, 4 runs (160 atoms): 405 to 897 s each on 16 vCPUs (AMD EPYC, Intel Xeon)."]}